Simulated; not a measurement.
{"formula": "Rb2CdUSe4", "space_group": "P2/m", "property": "refractive index and optical absorption", "method": {"name": "r²SCAN+rVV10 by independent particles, moved to HSE06's gap, without excitons, local fields, phonons or spin–orbit coupling", "program": "dft", "known_error": "We have no test on magnets, and in our tests on 54 other crystals with direct gaps over 1.2 eV, it missed the refractive index measured below the gap by 3% on average."}, "notes": ["Spin–orbit coupling, which is left out, splits a partly filled f shell, and may change the gap and this spectrum markedly.", "The onsets share the error of HSE06's gap. We have no test on such magnets, and in our tests on four magnetic dioxides of actinides HSE06 missed the measured gap by 0.3 eV on average.", "The remaining notes are on the crystal's structure and ground state.", "A partly filled 5f shell has several states in r²SCAN, and a calculation can end in one that is up to 0.1 eV per atom above the lowest, with another gap and another ranking of the magnetic orders.", "The ground state's moments on uranium are the spins alone, without the orbital moments that spin–orbit coupling brings. The real moments on uranium, and their order, may be quite different, or they may vanish.", "r²SCAN puts the filled 5f levels of uranium too high and the empty ones too low, so the real gap may be much wider than r²SCAN's.", "r²SCAN+rVV10 can choose the wrong magnetic order, or give one to a crystal that really has none."], "caution": "Some of these results are doubtful; see the notes after them.", "structure": {"cell": {"a": 7.147, "b": 4.247, "c": 8.31, "beta": 108.12}, "sites": [["Rb", "1a", 0, 0, 0], ["Rb", "1e", 0.5, 0.5, 0], ["Cd", "1f", 0, 0.5, 0.5], ["U", "1g", 0.5, 0, 0.5], ["Se", "2m", 0.2337, 0, 0.6907], ["Se", "2n", 0.2744, 0.5, 0.2973]], "relaxed_in": "r²SCAN+rVV10", "starting_structure": "a calculated one from the Alexandria database"}, "values": {"refractive_index_at_long_wavelengths": 2.24, "electronic_permittivity": 5.0, "refractive_index_at_589_nm": 2.35, "refractive_index_at_589_nm_by_polarisation": {"nearly perpendicular to the ab plane": 2.22, "at 10° from a": 2.36, "along b": 2.47}, "birefringence_at_long_wavelengths": 0.173, "birefringence_at_589_nm": 0.248, "abbe_number": null, "onset_of_direct_absorption_at_1_per_μm_eV": 2.91, "onset_above_band_gap_eV": 0.52, "onset_of_direct_absorption_at_10_per_μm_eV": 3.23, "direct_absorption_at_589_nm_per_μm": 0, "efficiency_of_an_ideal_solar_cell_0.5_μm_thick_by_direct_absorption_percent": 5.1}, "ground_state": {"method": "r²SCAN+rVV10", "program": "dft", "energy_above_hull_meV_per_atom": 22, "magnetic_order": "antiferromagnetic", "kind_of_order_is_decided_in_this_method": false}, "notes_on_the_results": {"notes": ["Every transition is moved up by 1.79 eV, which makes the least direct gap 2.53 eV, as in HSE06. The band gap in HSE06 is 2.39 eV, and without phonons nothing is absorbed between the two.", "The transition across r²SCAN+rVV10's least direct gap is forbidden or nearly so: its Kane energy 2|p|²/m is under 0.01 eV. The first transition at that point whose mean Kane energy is 1 eV or more lies 2.74 eV higher.", "Direct absorption that is under 1 per μm, but can still matter in a thick piece, begins at the least direct gap of 2.53 eV.", "Some polarisation reaches 1 per μm at 2.82 eV, and at 3.55 eV all of them do, a spread of 0.73 eV. The first polarisation lies along b and the last at 6° from c, 90° apart. In between, the strongest absorption falls back to 0.19 per μm, at 3.13 eV.", "Up to 10 eV, the mean ε₂, smoothed by 0.1 eV, has peaks of 2.2 at 3.3 eV, 6.4 at 5.5 eV, 6.1 at 7.3 eV and 6.6 at 9.2 eV.", "The mean index rises by 0.1110 from 656 to 486 nm, for an Abbe number of 12.2, which doesn't count, since the crystal absorbs at or near those wavelengths.", "Sunlight (AM1.5G) offers 7.6 mA/cm² above the band gap of 2.39 eV, of which a film 500 nm thick on a mirror, with no reflection at its front, absorbs 2.7 by direct transitions. With only the radiative loss of a perfect absorber with that gap, a film's efficiency would be 5.1%. That is as uncertain as the absorption near the edge.", "The shift exceeds the gap that it corrects, so the strength of the absorption near the edge is uncertain. Where that absorption is strong, the index is uncertain too, even at long wavelengths. In a magnet one shift for all transitions is crude, and those within an ion's own shell, which colour many such crystals, are missing. With uranium, spin–orbit coupling could lower the edge by anything from almost nothing to about 1.2 eV, and no value from this spectrum is corrected for that. If p, d or f levels of uranium form a band edge, spin–orbit coupling mixes them, which can brighten a weak or forbidden transition, though not one that parity forbids, and can shrink the spread between polarisations. r²SCAN+rVV10 misplaces the f levels of uranium, so the transitions from or to them are unreliable.", "The remaining notes are on the crystal's structure and ground state.", "The magnetic order is undecided, since the lowest states are too close to rank with confidence.", "The gap depends on the order: in r²SCAN+rVV10 and on the same k-points, another state, with a net moment of 2.0 μB per formula unit, has a gap that is 0.05 eV narrower."]}, "run_times": {"this_property": ["HSE06 single point with band energies, 2 runs (16 atoms, 18 k-points, bands at 8 k-points, spin-polarised): 18 to 59 min each on 16 vCPUs (Intel Xeon).", "PBEsol+U single point, 3 runs (16 atoms, 6 k-points, spin-polarised): 26 s to 3.1 min each on 4 vCPUs (Intel Xeon), summing to 4.5 min.", "PBEsol+U search for the lowest filling of the orbitals (16 atoms, 6 k-points, spin-polarised, light settings): 13 min on 4 vCPUs (Intel Xeon).", "r²SCAN+rVV10 single point with independent-particle optics (16 atoms, 180 k-points, 108 empty bands, k·p interpolation between the k-points, spin-polarised): 35 min on 32 vCPUs (Intel Xeon).", "r²SCAN+rVV10 single point with independent-particle optics (16 atoms, 180 k-points, 1 k-point for the optics, 50 empty bands, spin-polarised): 14 min on 16 vCPUs (Intel Xeon).", "Together these used 44 vCPU-hours."]}}